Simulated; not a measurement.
{"material": "amorphous Ge₃₇Ga₃₀Te₃₃", "family": "selector and phase-change alloys", "design": {"base": "Te", "second": "Ge", "second_percent": 37, "third": "Ga", "third_percent": 30, "fourth": null, "fourth_percent": 0}, "nominal_atomic_percent": {"Ga": 30.0, "Ge": 37.0, "Te": 33.0}, "method": "One cell of this glass, which learned potentials quenched from the melt and DFT then relaxed. One cell's values scatter about the glass's. The melts were cooled under a load, which was chosen to bring six trial glasses near their measured densities. So fast a quench leaves more disorder than a real glass has, and the composition may really crystallise or unmix. VASP then calculated the cells in r²SCAN+rVV10 at one k-point, without spin. A cell counts as relaxed if no force is over 0.15 eV/Å. A learned potential proposes how the ions follow a strain or a field, and directions in which it slides are pinned. That can leave one cell's modulus a fifth too high. The moduli are Voigt's averages, an upper bound. Neighbours are counted within 0.4 Å of the sum of their covalent radii but not across four-membered rings, and their means are over the atoms. The mean bond length averages each kind of bond's median. The formation energy is from the elements' crystals and molecules, whose runs had their own cutoff and k-meshes, with no correction. The electrons' responses are plain r²SCAN's. The spectrum is of independent electrons on a finer mesh, with the empty bands raised by HSE06's shift. Tauc's line is fitted where α is 100,000 to 400,000 per cm. The index is at 1550 nm, from that spectrum alone. The index leaves out the defects' absorption, below the Tauc gap or under 0.25 eV in r²SCAN. A nearly gapless cell's index can be a fifth from the others'.", "check_against_measurements": {"summary": "Against measurements on chalcogenide films and glasses, this method's mean error, and its root-mean-square error in a change, were: density 3% low and 4% (32 cases, and 1 with no value); Young's modulus 14% low and 20% (32 cases); index 7% high and 11% (18 cases); dielectric constant κ 4% high and 24% (8 cases, and 2 with no value); Tauc gap 22% low and 29% (27 cases). Over amorphous materials of all sorts, they were 1% high and 2% for 50 bond lengths, and 1% high and 13% for 53 coordination numbers. Between like materials the Tauc gap did no better than predicting no change. There were too few cases to judge dielectric constant κ. No formation energy or thermal conductivity was compared.", "properties": {"density": {"bar": "met", "least_change_taken_as_resolved": "10%"}, "Young's modulus": {"bar": "missed, with an error in a change of 20%, against a bar of 13% and 44% for predicting no change", "least_change_taken_as_resolved": "22%"}, "refractive index": {"bar": "missed, with an error in a change of 11%, against a bar of 3.5% and 22% for predicting no change", "least_change_taken_as_resolved": "13%"}, "mean bond length": {"bar": "missed, with an error in a change of 2.7% among films, against a bar of 2% and 22% for predicting no change", "least_change_taken_as_resolved": "4%"}, "mean coordination number": {"bar": "missed, with an error in a change of 13% (15% among films), against a bar of 10% and 69% for predicting no change", "least_change_taken_as_resolved": "17%"}}, "failed": {"Tauc gap, between like materials": "an error in a change of 29%, against a bar of 9% and 24% for predicting no change"}}, "atoms_in_the_cell": {"Ga": 30, "Ge": 37, "Te": 33}, "density_g_per_cm3": 5.45, "youngs_modulus_gpa": 51.607, "mean_coordination": 3.6, "mean_bond_length_angstrom": 2.591, "formation_energy_ev_per_atom": -0.051, "refractive_index": 4.675, "tauc_gap_ev": 0.602, "bulk_modulus_gpa": 34.436, "shear_modulus_gpa": 20.639, "hse06_gap_between_levels_at_gamma_ev": 0.33, "failures": ["It gave no response to a field. Its gap in r²SCAN is under 0.25 eV, which is too narrow for a finite field."], "structure_from_the_learned_potential": {"cubic_cell_side_angstrom": 14.103, "positions_angstrom": {"Ga": [[8.158, 6.175, 11.331], [3.778, 5.82, 2.105], [13.727, 3.56, 10.243], [1.006, 10.31, 12.6], [2.156, 1.586, 8.787], [5.957, 4.731, 2.18], [12.36, 13.703, 10.315], [5.781, 9.834, 0.682], [4.135, 7.884, 9.325], [4.864, 10.445, 3.384], [10.235, 13.46, 2.905], [13.848, 0.451, 13.464], [1.528, 13.536, 1.451], [7.432, 9.999, 10.334], [1.735, 7.886, 12.758], [12.706, 6.388, 3.916], [9.769, 2.72, 9.955], [13.038, 9.033, 6.757], [9.513, 7.321, 1.405], [3.994, 1.084, 10.33], [7.497, 1.388, 13.711], [2.889, 2.139, 4.547], [9.519, 4.722, 3.942], [11.292, 7.97, 10.576], [6.726, 13.35, 4.695], [10.52, 4.239, 6.111], [1.673, 8.639, 4.098], [4.006, 12.971, 13.283], [4.457, 4.636, 12.48], [10.873, 11.211, 12.366]], "Ge": [[0.158, 11.106, 6.434], [11.519, 7.729, 13.064], [12.82, 9.908, 1.532], [5.8, 13.369, 7.014], [8.345, 7.766, 13.307], [12.721, 13.642, 3.233], [3.256, 0.121, 3.101], [13.624, 0.456, 5.399], [3.351, 12.15, 4.458], [7.221, 11.054, 4.038], [6.024, 2.419, 9.995], [6.081, 4.86, 10.607], [1.785, 1.004, 6.428], [14.082, 11.802, 2.442], [13.96, 5.019, 5.698], [3.535, 6.471, 13.829], [12.364, 5.649, 10.543], [6.223, 2.53, 3.205], [12.685, 9.48, 9.196], [5.636, 0.218, 2.676], [1.243, 11.003, 4.294], [7.548, 11.492, 0.396], [8.624, 2.467, 3.489], [1.498, 12.769, 12.962], [5.761, 7.696, 13.62], [0.876, 10.126, 10.074], [6.138, 13.603, 0.363], [0.476, 2.564, 12.352], [8.579, 10.29, 12.565], [10.592, 9.348, 2.485], [9.052, 11.321, 2.403], [2.072, 11.355, 8.133], [6.488, 1.672, 7.656], [12.714, 9.883, 13.197], [13.667, 6.527, 12.706], [6.504, 11.095, 8.084], [3.283, 13.137, 6.737]], "Te": [[11.159, 5.269, 1.96], [4.205, 9.737, 7.432], [4.163, 7.883, 3.875], [11.942, 5.792, 7.594], [9.681, 1.5, 1.251], [13.71, 1.479, 1.786], [12.317, 12.813, 6.741], [5.259, 3.045, 5.64], [4.712, 12.712, 10.738], [8.029, 9.927, 6.255], [1.967, 4.349, 3.448], [1.62, 4.122, 8.746], [10.998, 11.51, 9.669], [5.114, 9.155, 11.436], [3.136, 2.237, 12.624], [7.647, 6.479, 3.327], [5.365, 5.891, 8.329], [0.183, 7.74, 2.091], [8.55, 3.505, 7.732], [6.828, 3.969, 13.849], [11.351, 13.896, 12.748], [8.894, 7.856, 9.333], [1.057, 7.503, 6.378], [12.258, 2.644, 4.865], [11.091, 8.334, 4.952], [0.295, 4.48, 0.005], [12.033, 1.829, 8.971], [0.861, 13.576, 10.255], [1.624, 7.539, 9.992], [10.276, 4.503, 11.788], [9.115, 0.435, 5.105], [3.372, 10.775, 0.938], [8.062, 0.985, 11.024]]}}, "structure_relaxed_by_dft": {"cubic_cell_side_angstrom": 13.992, "positions_angstrom": {"Ga": [[8.104, 6.107, 11.312], [3.771, 5.772, 2.163], [13.719, 3.549, 10.03], [0.869, 10.304, 12.427], [2.135, 1.493, 8.831], [5.941, 4.703, 2.221], [12.194, 13.636, 10.198], [5.826, 9.75, 0.855], [4.014, 7.708, 9.26], [4.908, 10.305, 3.378], [10.144, 13.41, 2.842], [13.606, 0.553, 13.282], [1.645, 13.657, 1.441], [7.328, 9.938, 10.257], [2.005, 8.006, 12.652], [12.498, 6.247, 3.779], [9.66, 2.625, 9.83], [12.894, 8.946, 6.63], [9.386, 7.294, 1.461], [3.986, 1.02, 10.353], [7.381, 1.42, 13.611], [2.851, 2.092, 4.602], [9.519, 4.802, 3.963], [11.304, 7.874, 10.436], [6.753, 13.171, 4.7], [10.473, 4.067, 6.101], [1.705, 8.562, 4.052], [3.893, 12.693, 13.375], [4.376, 4.604, 12.361], [10.717, 11.227, 12.22]], "Ge": [[0.123, 10.999, 6.232], [11.37, 7.624, 12.936], [12.754, 9.882, 1.485], [5.747, 13.263, 6.965], [8.414, 7.782, 13.213], [12.627, 13.557, 3.086], [3.337, 0.143, 3.127], [13.528, 0.378, 5.295], [3.411, 12.023, 4.408], [7.271, 10.89, 4.036], [5.969, 2.43, 9.978], [6.024, 4.885, 10.515], [1.702, 0.963, 6.431], [0.074, 11.8, 2.22], [13.846, 4.929, 5.563], [3.571, 6.439, 13.784], [12.206, 5.518, 10.187], [6.228, 2.534, 3.282], [12.555, 9.433, 9.041], [5.713, 0.227, 2.742], [1.286, 10.94, 4.124], [7.485, 11.468, 0.406], [8.604, 2.503, 3.627], [1.287, 12.706, 12.888], [5.814, 7.633, 13.567], [0.871, 10.011, 9.887], [6.049, 13.52, 0.404], [0.474, 2.58, 12.143], [8.452, 10.294, 12.468], [10.547, 9.303, 2.424], [9.032, 11.255, 2.352], [2.038, 11.173, 7.94], [6.322, 1.664, 7.642], [12.479, 9.805, 13.052], [13.746, 6.856, 13.17], [6.448, 11.019, 8.051], [3.26, 13.02, 6.676]], "Te": [[10.986, 5.155, 1.794], [4.157, 9.607, 7.388], [4.167, 7.778, 3.943], [11.735, 5.791, 7.554], [9.579, 1.58, 1.291], [13.678, 1.573, 1.721], [12.119, 12.638, 6.563], [5.14, 3.095, 5.65], [4.662, 12.515, 10.827], [7.915, 9.709, 6.267], [1.932, 4.32, 3.528], [1.751, 4.078, 8.585], [10.855, 11.459, 9.512], [5.002, 8.983, 11.382], [3.092, 2.193, 12.632], [7.595, 6.524, 3.407], [5.466, 5.941, 8.176], [0.16, 7.655, 1.976], [8.404, 3.462, 7.638], [6.766, 4.008, 13.734], [11.113, 13.879, 12.625], [8.845, 7.781, 9.319], [1.033, 7.387, 6.289], [12.159, 2.574, 4.759], [10.948, 8.267, 4.868], [0.414, 4.462, 13.969], [11.954, 1.839, 8.793], [0.815, 13.376, 10.139], [1.465, 7.344, 9.941], [10.209, 4.404, 11.65], [9.135, 0.355, 5.149], [3.293, 10.463, 0.921], [7.973, 0.89, 10.896]]}}, "run_times": ["melt and quench on a learned NEP in LAMMPS, and an anneal on PET-MAD-S 1.6, 6 runs (100 atoms): 1,124 to 1,143 s each on 4 vCPUs (AMD EPYC).", "r²SCAN+rVV10 relaxation in VASP, 6 runs (100 atoms): 351 to 1,112 s each on 16 vCPUs (AMD EPYC, Intel Xeon).", "r²SCAN response to a field in VASP, with no result: 87 s on 16 vCPUs (AMD EPYC).", "r²SCAN+rVV10 elastic constants in VASP, 6 runs (100 atoms): 679 to 1,278 s each on 16 vCPUs (AMD EPYC, Intel Xeon).", "HSE06 levels in VASP, 4 runs (100 atoms): 175 to 232 s each on 16 vCPUs (AMD EPYC, Intel Xeon).", "r²SCAN optical spectrum in VASP, 4 runs (100 atoms): 402 to 572 s each on 16 vCPUs (AMD EPYC, Intel Xeon).", "r²SCAN response to a field in VASP, 3 runs (100 atoms): 2,125 to 2,803 s each on 16 vCPUs (AMD EPYC).", "r²SCAN+rVV10 force constants in VASP, 3 runs (100 atoms): 557 to 704 s each on 16 vCPUs (AMD EPYC)."]}